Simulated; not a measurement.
{"formula": "Rb2TlMgF5", "space_group": "Immm", "property": "band gap", "method": {"name": "HSE06, without phonons or spin–orbit coupling, but for the values that name the coupling", "program": "dft", "known_error": "In our tests on ten halides of Tl or Pb, HSE06 without spin–orbit coupling missed the measured gap by 0.3 eV on average, either way."}, "notes": ["HSE06's band edges were sought on its k-mesh, at points where the ground state's bands lie at or near their edges, and where its own levels pointed to a narrower gap. So a place that symmetry doesn't fix is usually taken from those bands, and is only rough.", "The change that spin–orbit coupling makes to the gap is from HSE06 made self-consistent with it.", "In our tests on five halides of Tl or Pb, HSE06's gap with the coupling was 0.4 to 1.0 eV narrower than the measured one.", "Coordinates of k are in the reciprocal axes of the conventional cell."], "values": {"band_gap_eV": 5.62, "gap_type": "indirect", "valence_top_at": "zone-boundary point k = (0.5, 0.5, 0.5)", "conduction_bottom_at": "zone-boundary point k = (0, 0, 1)", "least_direct_gap_eV": 6.12, "least_direct_gap_at": "near k = (0, 0.33, 1)", "band_gap_with_spin_orbit_eV": 5.47, "least_direct_gap_with_spin_orbit_eV": 5.87}, "structure": {"cell": {"a": 3.998, "b": 6.229, "c": 12.791}, "sites": [["Rb", "4i", 0, 0, 0.2819], ["Tl", "2b", 0, 0.5, 0.5], ["Mg", "2d", 0.5, 0, 0.5], ["F", "2c", 0.5, 0.5, 0], ["F", "8l", 0, 0.2734, 0.1123]], "relaxed_in": "r²SCAN", "starting_structure": "a calculated one from the Alexandria database"}, "ground_state": {"method": "r²SCAN", "program": "dft", "energy_above_hull_meV_per_atom": 52, "band_gap_eV": 4.73, "band_gap_with_spin_orbit_eV": 4.57, "magnetic_order": "none"}, "run_times": {"this_property": ["HSE06 single point with band energies, 2 runs (9 atoms): 7 s (36 k-points, bands at 2 k-points) and 16 s (45 k-points, bands at 5 k-points) on 16 vCPUs (Intel Xeon).", "HSE06+SOC single point with band energies (9 atoms, 36 k-points, bands at 2 k-points): 62 s on 16 vCPUs (Intel Xeon).", "Together these used 23 vCPU-minutes."]}}